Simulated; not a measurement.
{"formula": "Np(PO4)F", "space_group": "Pnma", "property": "Mössbauer parameters", "of": {"nucleus": "237Np"}, "method": {"name": "r²SCAN", "program": "dft", "known_error": "In our tests its isomer shifts missed 6 measured ones by 6 mm/s on average, of a range of 92."}, "notes": ["The parameters are for atoms at rest. They are calculated with harder PAW data than usual. Velocities are for the γ ray of 59.54 keV. They are calculated without the U, on the structure and in the magnetic order that r²SCAN+U gave. The coupling is eQVzz, for the ground level's tabulated quadrupole moment Q of +3886 mb (Stone, IAEA, INDC(NDS)-0833, 2021).", "The isomer shift is against NpAl₂, from the density at the nucleus by a straight line that is fitted to the measured shifts of 6 sites. So few sites, of which only one is in a metal, make the known error itself unsure. The one of Np(VI) was missed by 16 mm/s when it was left out of the fit. We haven't compared this nucleus's calculated couplings with measured ones.", "Spin–orbit coupling is left out, which can move the gradients at and beside Np. In our tests it moved some heavy elements' by next to nothing, and Bi's in Bi₂Se₃ by over half.", "The gradients are those of the magnetic state, whose order, uneven filling of the orbitals or slight distortion can give a site a gradient or an asymmetry that the structure's symmetry forbids.", "The remaining notes are on the crystal's structure and ground state.", "The ground state's moments on neptunium are the spins alone, without the orbital moments that spin–orbit coupling brings. The real moments on neptunium, and their order, may be quite different, or they may vanish.", "r²SCAN+U can choose the wrong magnetic order, or give one to a crystal that really has none."], "caution": "The crystal's structure or ground state is in some doubt; see the notes after the results.", "values": {"sites": {"Np": {"isomer_shift_mm_per_s": -6, "quadrupole_coupling_mm_per_s": null}}}, "structure": {"cell": {"a": 8.679, "b": 6.959, "c": 6.328}, "sites": [["Np", "4c", 0.0541, 0.25, 0.152], ["P", "4c", 0.3953, 0.25, 0.8164], ["O", "4c", 0.0043, 0.25, 0.4947], ["O", "4c", 0.2283, 0.25, 0.8839], ["O", "8d", 0.0681, 0.5769, 0.1691], ["F", "4c", 0.2858, 0.25, 0.3095]], "relaxed_in": "r²SCAN+U (U = 1 eV on Np)", "starting_structure": "a calculated one from the Materials Project"}, "ground_state": {"method": "r²SCAN+U", "program": "dft", "energy_above_hull_meV_per_atom": 0, "magnetic_order": "antiferromagnetic"}, "notes_on_the_results": {"notes": ["At Np the calculation gives a quadrupole coupling eQVzz of −38.12 mm/s, from Vzz = −19.5 towards a neighbouring O and η = 0.66, with Vzz in 10²¹ V/m².", "No quadrupole coupling is given as a value, since the f shell may be partly filled, and this calculation can't be relied on for which of its orbitals are filled.", "No hyperfine field is given, since at Np it usually comes mostly from the 5f electrons' orbital moment, which needs spin–orbit coupling.", "The remaining notes are on the crystal's structure and ground state.", "The electrons with a U may settle in several states, and this is the lowest that a search found in this cell."]}, "run_times": {"this_property": ["r²SCAN single point (28 atoms, 24 k-points, spin-polarised): 1.8 min on 4 vCPUs (AMD EPYC).", "r²SCAN single point (28 atoms, 96 k-points, spin-polarised): 71 s on 16 vCPUs (AMD EPYC).", "r²SCAN single point with electric field gradients (28 atoms, 96 k-points, spin-polarised, 800 eV cutoff): 3.5 min on 16 vCPUs (AMD EPYC).", "Together these used 83 vCPU-minutes."]}}